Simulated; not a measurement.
{"formula": "Mn2ScZrS6", "space_group": "R3", "property": "plasma frequency and Fermi velocity", "method": {"name": "r²SCAN", "program": "The DFT code and BoltzTraP2 26.3.1", "known_error": "In our tests on 28 metals, its plasma frequencies missed the measured ones by 13% in the median and were mostly too high, most of all in the magnets Fe and FeSn, at 1.7 and 2.6 times the measured."}, "notes": ["BoltzTraP2 interpolated the bands from 568 irreducible k-points. The sums over the Fermi surface are at 300 K, without spin–orbit coupling. The plasma frequency is Drude's, unscreened. All electrons are taken to have one mean free path λ, which isn't calculated. Correlations that make electrons heavier are left out.", "These are the figures of the magnetic order that is given, and can change much with that order.", "The remaining notes are on the crystal's structure and ground state.", "Without a U, r²SCAN can turn an insulating sulfide or selenide with moments into a metal, as r²SCAN did GaV₄S₈ in our tests, though most such metals had no gap in HSE06 either.", "r²SCAN can give a metal moments that are too large, or that the real one lacks, and can choose the wrong order."], "caution": "The crystal's structure or ground state is in some doubt; see the notes after the results.", "structure": {"cell": {"a": 6.334, "c": 17.401}, "sites": [["Mn", "3a", 0, 0, 0], ["Mn", "3a", 0, 0, 0.4997], ["Sc", "3a", 0, 0, 0.1899], ["Zr", "3a", 0, 0, 0.689], ["S", "9b", 0.0149, 0.3626, 0.2592], ["S", "9b", 0.0088, 0.6919, 0.093]], "relaxed_in": "r²SCAN", "starting_structure": "a calculated one from the Alexandria database"}, "values": {"plasma_frequency_eV": 1.73, "rms_fermi_velocity_1e5_m_per_s": 3.29, "resistivity_times_mean_free_path_1e-16_ohm_m2": 56.8, "lowest_plasma_frequency_eV": 1.55, "highest_plasma_frequency_eV": 2.03, "resistivity_times_mean_free_path_along_best_axis_1e-16_ohm_m2": 42.5, "resistivity_times_mean_free_path_along_worst_axis_1e-16_ohm_m2": 68.2, "spin_polarisation_of_current_percent": 100}, "ground_state": {"method": "r²SCAN", "program": "dft", "energy_above_hull_meV_per_atom": 90, "magnetic_order": "ferromagnetic"}, "notes_on_the_results": {"notes": ["The plasma frequency is 1.55 eV in the ab plane and 2.03 along c, with a root mean square of 1.73.", "The resistivity times λ is 68.2 × 10⁻¹⁶ Ω m² in the ab plane and 42.5 along c, with a harmonic mean of 56.8.", "The mean plasma frequency is 1.73 eV for the majority spin and 0.00 eV for the minority spin, which add in squares. In these sums the two spins have 0.21 and 0.00 states per eV and atom. With one relaxation time, the current's spin polarisation is 100%, in favour of the majority spin.", "The remaining notes are on the crystal's structure and ground state.", "The Mn ions lie on a symmetry axis and, by a rough count from the net moment, may have their d level partly filled, and no run started from a Jahn–Teller distortion that alternates from ion to ion. So r²SCAN could have missed a gap that needs such a distortion, or an order of the orbitals or charges."]}, "run_times": {"this_property": ["r²SCAN single point with band energies, 5 runs (10 atoms, 8×8×8 k-mesh, spin-polarised): from 31 s (bands at 226 k-points) to 51 s (bands at 568 k-points) on 16 vCPUs, summing to 3.2 min.", "BoltzTraP2, band interpolation and Boltzmann transport, 3 runs (10 atoms): from 2 s (3 bands, 74 irreducible k-points) to 3 s (4 bands, 568 irreducible k-points) on 4 vCPUs (Intel Xeon), summing to 7 s.", "Together these used 52 vCPU-minutes."]}}